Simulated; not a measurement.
{"series": "Ni(CH2CHCH2)2* + H* → Ni(CH2CHCH2)* + CH3CHCH2* on δ-Ni₂Si(100)", "what_changes": "the layer that covers the face", "about": "These values are gathered from the members' own records, and the series may have further members that aren't given here. A pair of members is compared in the methods that have both. The methods disagree on it if two put it in opposite orders, each by more than any stated margin, and it's otherwise too close to tell if one is within that margin. Signs are counted likewise. A percentage is null where the mean size is within the margin. Agreement between methods doesn't show that they're right.", "quantities": [{"quantity": "the top above the reactants, in eV", "methods_and_checks": ["Plane-wave PAW DFT. rev-vdW-DF2 made the structures and vibrations, from starts that learned potentials proposed, and r²SCAN+rVV10, optB88-vdW and RPBE are single points on those structures. optB88-vdW is close kin to rev-vdW-DF2, so their agreement shows little. RPBE has no dispersion, so it binds large fragments too weakly, to the slab and to each other. A star marks what is adsorbed. Energies are electronic, with no zero-point energy unless they say so. PET-MAD ran with D3 dispersion. A covered cell keeps its whole layer, and no barrier to getting through that is counted. Against 15 barriers of small molecules on Ru, Rh, Ir and NiAl, derived from measurements (three are those of functionals that match molecular beams, one of them RPBE), the mean absolute error was 0.41 eV (46% of the mean size) in rev-vdW-DF2, 0.50 (55%) in r²SCAN+rVV10, 0.35 (39%) in optB88-vdW and 0.16 (18%) in RPBE. On average rev-vdW-DF2 put the 7 from the gas 0.56 eV (77%) too low, the 5 splittings on the surface 0.29 eV (31%) too low and the 3 recombinations 0.28 eV (22%) too high. In rev-vdW-DF2, 29 differences between them of over 0.2 eV (0.87 on average) were 58% off, and 86% had the right sign. So rev-vdW-DF2 missed our pass mark (0.2 eV and 25%, with differences under 50% off and 85% right in sign). RPBE met it. Trends between faces are barely tested. No measured case had a halogen, a precursor or a large ligand, or was on Mo or a silicide. That check is of clean faces. Among spectators only two values were checked, water's binding among O on Ru and CO's barrier to burning among O on Rh (with 0.44 of a layer, against the measured 0.5), and the mean absolute error was 0.18 eV (20% of the mean size) in rev-vdW-DF2, 0.33 (37%) in r²SCAN+rVV10, 0.18 (21%) in optB88-vdW and 0.27 (30%) in RPBE. These are too few for a pass."], "members": [{"member": "none", "rev-vdW-DF2": 0.81, "r²SCAN+rVV10": 0.91, "optB88-vdW": 0.78, "RPBE": 0.84}, {"member": "H*, 8 in the cell, or 7.6 a nm²", "note": "Its own record lists doubts. ", "rev-vdW-DF2": 0.61, "r²SCAN+rVV10": 0.55, "optB88-vdW": 0.77, "RPBE": 0.8}], "agreement": {"margin": 0.05, "all methods but RPBE": {"on_each_member's_sign": {"agree": 2, "disagree": 0}, "on_each_pair's_order": {"agree": 0, "disagree": 0, "too_close_to_tell": 1}}, "all methods": {"on_each_member's_sign": {"agree": 2, "disagree": 0}, "on_each_pair's_order": {"agree": 0, "disagree": 0, "too_close_to_tell": 1}}, "r²SCAN+rVV10 against rev-vdW-DF2": {"on_each_member's_sign": {"agree": 2, "disagree": 0}, "on_each_pair's_order": {"agree": 1, "disagree": 0}, "mean_difference": 0.02, "mean_absolute_difference_as_percent_of_the_mean_size": 11.3, "mean_absolute_difference_in_changes_between_members_as_percent_of_their_mean_size": 80.0}, "optB88-vdW against rev-vdW-DF2": {"on_each_member's_sign": {"agree": 2, "disagree": 0}, "on_each_pair's_order": {"agree": 0, "disagree": 0, "too_close_to_tell": 1}, "mean_difference": 0.065, "mean_absolute_difference_as_percent_of_the_mean_size": 13.4, "mean_absolute_difference_in_changes_between_members_as_percent_of_their_mean_size": 95.0}, "RPBE against rev-vdW-DF2": {"on_each_member's_sign": {"agree": 2, "disagree": 0}, "on_each_pair's_order": {"agree": 0, "disagree": 0, "too_close_to_tell": 1}, "mean_difference": 0.11, "mean_absolute_difference_as_percent_of_the_mean_size": 15.5, "mean_absolute_difference_in_changes_between_members_as_percent_of_their_mean_size": 80.0}}}]}